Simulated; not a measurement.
{"formula": "Sc2AgAl2", "space_group": "C2/m", "property": "plasma frequency and Fermi velocity", "method": {"name": "r²SCAN", "program": "The DFT code and BoltzTraP2 26.3.1", "known_error": "In our tests on 28 metals, its plasma frequencies missed the measured ones by 13% in the median and were mostly too high, most of all in the magnets Fe and FeSn, at 1.7 and 2.6 times the measured."}, "notes": ["BoltzTraP2 interpolated the bands from 2225 irreducible k-points. The sums over the Fermi surface are at 300 K, without spin–orbit coupling. The plasma frequency is Drude's, unscreened. All electrons are taken to have one mean free path λ, which isn't calculated. Correlations that make electrons heavier are left out."], "values": {"plasma_frequency_eV": 2.81, "rms_fermi_velocity_1e5_m_per_s": 3.13, "resistivity_times_mean_free_path_1e-16_ohm_m2": 21.2, "lowest_plasma_frequency_eV": 2.47, "highest_plasma_frequency_eV": 3.27, "resistivity_times_mean_free_path_along_best_axis_1e-16_ohm_m2": 17.0, "resistivity_times_mean_free_path_along_worst_axis_1e-16_ohm_m2": 26.3}, "structure": {"cell": {"a": 10.204, "b": 4.467, "c": 9.358, "beta": 112.48}, "sites": [["Sc", "4i", 0.0272, 0, 0.3413], ["Sc", "4i", 0.1658, 0, 0.0838], ["Ag", "4i", 0.2704, 0, 0.6589], ["Al", "4i", 0.3665, 0, 0.4096], ["Al", "4i", 0.4716, 0, 0.1301]], "relaxed_in": "r²SCAN", "starting_structure": "a calculated one from the Alexandria database"}, "ground_state": {"method": "r²SCAN", "program": "dft", "energy_above_hull_meV_per_atom": 60, "magnetic_order": "none"}, "notes_on_the_results": {"notes": ["The plasma frequency is 3.27 eV at 18° from c, 2.62 at 18° from the normal to the bc plane and 2.47 along b, with a root mean square of 2.81. On their own k-mesh, these sums have 0.61 states per eV and atom at the Fermi level.", "The resistivity times λ is 17.0 × 10⁻¹⁶ Ω m² at 17° from c, 22.4 at 17° from the normal to the bc plane and 26.3 along b, with a harmonic mean of 21.2."]}, "run_times": {"this_property": ["r²SCAN single point with band energies, 8 runs (10 atoms, 240 k-points): from 8 s (bands at 128 k-points) to 41 s (bands at 850 k-points) on 16 vCPUs, summing to 2.6 min.", "BoltzTraP2, band interpolation and Boltzmann transport, 4 runs (10 atoms): from 4 s (7 bands, 128 irreducible k-points) to 36 s (8 bands, 2,225 irreducible k-points) on 4 vCPUs (AMD EPYC), summing to 51 s.", "Together these used 45 vCPU-minutes."]}}